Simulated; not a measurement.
{"material": "amorphous Ge₂Ta₂O₉ on GaN", "family": "amorphous insulators on GaN and silicon carbide", "design": {"channel": "GaN", "host": "Ge", "guest": "Ta", "share": 0.5, "nitrogen": 0}, "what": "one periodic stack of amorphous Ge₂Ta₂O₉ and GaN(0001), with two interfaces", "formula": "Ga120Ta16Ge16H18N120O81", "method": "Quenched from the melt with the learned potential PET-MAD, and partly relaxed in r²SCAN with the channel's inner planes held. The barriers use this stack's line-up, HSE06 edges for the channel, and dielectric-dependent PBE0 edges for the vibrating glass. The channel is two mirrored halves, whose backs are capped with hydrogen and face each other across a gap.", "check_against_measurements": {"summary": "Barriers for holes were compared with 18 photoemission values from three groups, mostly of simple oxides on GaN. A change of insulator within one group's values was 0.63 eV off, against 1.03 eV for predicting no change, but among the metal oxides alone it was hardly better than predicting no change. Barriers for electrons failed the same check (1.6 eV off, no better than no change), and oxynitrides, the interface's own dipole and the other properties are unchecked.", "properties": {"barrier for holes": {"bar": "missed, with an error in a change of 0.63 eV, where 0.5 was allowed and predicting no change gives 1.03", "least_change_taken_as_resolved": "0.65 eV"}}, "failed": {"barrier for electrons": "an error in a change of 1.63 eV, against a bar of 0.50 and 1.60 for predicting no change"}}, "known_limit": "Against 12 measured cases on GaN and SiC, ten of this method's conduction edges were within about 0.8 eV, as often high as low. MgO's was about 3 eV too low, and that of an oxide of Al and Ti 1.5 eV too high. So a change in the barrier for electrons between insulators was no better than predicting none.", "caveats": ["By our own rule, a cell is partly crystallised if its cations' strongest Bragg peak is over half a perfect crystal's. Glassy ones have 0.15 to 0.4 of it, and some lie between.", "The hybrid's gaps of these glasses can miss those of real films by about 2 eV either way. Silica's is 9.9 eV against a measured 8.9 (Afanas'ev and Stesmans, 2000), and MgO's barriers on GaN are 2.3 eV for holes and 0.1 for electrons, against a measured 1.2 and 2.8 (Supardan and colleagues, 2019)."], "against_photoemission": "This very pair wasn't compared. In the check's Ta₂O₅ on GaN, the insulator's conduction edge over the channel's valence edge is 0.78 eV above one group's measured value, and the barrier for holes is 0.44 eV above one group's measured value. This design may miss by another amount.", "quench_ps": 13.8, "partly_crystallised": false, "strongest_bragg_peak_of_the_cations": 0.292, "barriers_ev": {"electrons": 2.217, "holes": 1.089}, "r2scan_gap_at_one_k_point_ev": 2.174, "largest_force_left_ev_angstrom": 0.054, "structure_from_learned_potential": {"lattice_angstrom": [[9.567, 5.524, 0.0], [-9.567, 5.524, 0.0], [0.0, 0.0, 46.726]], "sites_fractional": [["Ga", 0.9991, 0.4944, 0.6019], ["Ga", 0.1677, 0.8354, 0.5979], ["Ga", 0.9966, 0.9963, 0.6002], ["Ga", 0.1688, 0.3343, 0.6002], ["Ga", 0.3336, 0.669, 0.6001], ["Ga", 0.3348, 0.1655, 0.5931], ["Ga", 0.5033, 0.5054, 0.6005], ["Ga", 0.6678, 0.8378, 0.6007], ["Ga", 0.5012, 0.9977, 0.6011], ["Ga", 0.6712, 0.3345, 0.6018], ["Ga", 0.8406, 0.6666, 0.6007], ["Ga", 0.836, 0.166, 0.5999], ["N", 0.1629, 0.6639, 0.5867], ["N", 0.3363, 0.0006, 0.5851], ["N", 0.1665, 0.1648, 0.5872], ["N", 0.3357, 0.5015, 0.5873], ["N", 0.5006, 0.833, 0.5859], ["N", 0.5024, 0.3353, 0.5874], ["N", 0.6726, 0.6702, 0.5878], ["N", 0.8349, 0.0006, 0.5855], ["N", 0.6672, 0.1669, 0.5879], ["N", 0.835, 0.4976, 0.5867], ["N", 0.0006, 0.8342, 0.5857], ["N", 0.0029, 0.3323, 0.5859], ["Ga", 0.1654, 0.665, 0.5451], ["Ga", 0.334, 0.9985, 0.5435], ["Ga", 0.1645, 0.1662, 0.5443], ["Ga", 0.3337, 0.5006, 0.5452], ["Ga", 0.5004, 0.8333, 0.5448], ["Ga", 0.5026, 0.3356, 0.5445], ["Ga", 0.6685, 0.6684, 0.5455], ["Ga", 0.8331, 0.0, 0.5446], ["Ga", 0.6668, 0.1667, 0.5456], ["Ga", 0.8343, 0.4998, 0.5452], ["Ga", 0.9994, 0.8332, 0.5445], ["Ga", 0.9999, 0.3334, 0.5448], ["N", 0.0, 0.5, 0.5312], ["N", 0.1667, 0.8333, 0.5312], ["N", 0.0, 0.0, 0.5312], ["N", 0.1667, 0.3333, 0.5312], ["N", 0.3333, 0.6667, 0.5312], ["N", 0.3333, 0.1667, 0.5312], ["N", 0.5, 0.5, 0.5312], ["N", 0.6667, 0.8333, 0.5312], ["N", 0.5, 0.0, 0.5312], ["N", 0.6667, 0.3333, 0.5312], ["N", 0.8333, 0.6667, 0.5312], ["N", 0.8333, 0.1667, 0.5312], ["Ga", 0.0, 0.5, 0.4893], ["Ga", 0.1667, 0.8333, 0.4893], ["Ga", 0.0, 0.0, 0.4893], ["Ga", 0.1667, 0.3333, 0.4893], ["Ga", 0.3333, 0.6667, 0.4893], ["Ga", 0.3333, 0.1667, 0.4893], ["Ga", 0.5, 0.5, 0.4893], ["Ga", 0.6667, 0.8333, 0.4893], ["Ga", 0.5, 0.0, 0.4893], ["Ga", 0.6667, 0.3333, 0.4893], ["Ga", 0.8333, 0.6667, 0.4893], ["Ga", 0.8333, 0.1667, 0.4893], ["N", 0.1667, 0.6667, 0.4756], ["N", 0.3333, 1.0, 0.4756], ["N", 0.1667, 0.1667, 0.4756], ["N", 0.3333, 0.5, 0.4756], ["N", 0.5, 0.8333, 0.4756], ["N", 0.5, 0.3333, 0.4756], ["N", 0.6667, 0.6667, 0.4756], ["N", 0.8333, 1.0, 0.4756], ["N", 0.6667, 0.1667, 0.4756], ["N", 0.8333, 0.5, 0.4756], ["N", 0.0, 0.8333, 0.4756], ["N", 1.0, 0.3333, 0.4756], ["Ga", 0.1667, 0.6667, 0.4337], ["Ga", 0.3333, 1.0, 0.4337], ["Ga", 0.1667, 0.1667, 0.4337], ["Ga", 0.3333, 0.5, 0.4337], ["Ga", 0.5, 0.8333, 0.4337], ["Ga", 0.5, 0.3333, 0.4337], ["Ga", 0.6667, 0.6667, 0.4337], ["Ga", 0.8333, 1.0, 0.4337], ["Ga", 0.6667, 0.1667, 0.4337], ["Ga", 0.8333, 0.5, 0.4337], ["Ga", 0.0, 0.8333, 0.4337], ["Ga", 1.0, 0.3333, 0.4337], ["N", 0.0, 0.5, 0.42], ["N", 0.1667, 0.8333, 0.42], ["N", 0.0, 0.0, 0.42], ["N", 0.1667, 0.3333, 0.42], ["N", 0.3333, 0.6667, 0.42], ["N", 0.3333, 0.1667, 0.42], ["N", 0.5, 0.5, 0.42], ["N", 0.6667, 0.8333, 0.42], ["N", 0.5, 0.0, 0.42], ["N", 0.6667, 0.3333, 0.42], ["N", 0.8333, 0.6667, 0.42], ["N", 0.8333, 0.1667, 0.42], ["Ga", 0.0, 0.5, 0.3781], ["Ga", 0.1667, 0.8333, 0.3781], ["Ga", 0.0, 0.0, 0.3781], ["Ga", 0.1667, 0.3333, 0.3781], ["Ga", 0.3333, 0.6667, 0.3781], ["Ga", 0.3333, 0.1667, 0.3781], ["Ga", 0.5, 0.5, 0.3781], ["Ga", 0.6667, 0.8333, 0.3781], ["Ga", 0.5, 0.0, 0.3781], ["Ga", 0.6667, 0.3333, 0.3781], ["Ga", 0.8333, 0.6667, 0.3781], ["Ga", 0.8333, 0.1667, 0.3781], ["N", 0.1667, 0.6667, 0.3644], ["N", 0.3333, 1.0, 0.3644], ["N", 0.1667, 0.1667, 0.3644], ["N", 0.3333, 0.5, 0.3644], ["N", 0.5, 0.8333, 0.3644], ["N", 0.5, 0.3333, 0.3644], ["N", 0.6667, 0.6667, 0.3644], ["N", 0.8333, 1.0, 0.3644], ["N", 0.6667, 0.1667, 0.3644], ["N", 0.8333, 0.5, 0.3644], ["N", 0.0, 0.8333, 0.3644], ["N", 1.0, 0.3333, 0.3644], ["H", 0.3333, 1.0, 0.3426], ["H", 0.1667, 0.1667, 0.3426], ["H", 0.3333, 0.5, 0.3426], ["H", 0.5, 0.8333, 0.3426], ["H", 0.6667, 0.6667, 0.3426], ["H", 0.6667, 0.1667, 0.3426], ["H", 0.8333, 0.5, 0.3426], ["H", 0.0, 0.8333, 0.3426], ["H", 1.0, 0.3333, 0.3426], ["Ga", 0.0005, 0.4979, 0.9991], ["Ga", 0.1682, 0.8353, 0.0008], ["Ga", 0.999, 0.0007, 0.0004], ["Ga", 0.1687, 0.3327, 0.0018], ["Ga", 0.334, 0.6658, 0.0016], ["Ga", 0.3342, 0.1676, 0.0013], ["Ga", 0.4998, 0.4981, 0.9998], ["Ga", 0.6676, 0.8349, 0.002], ["Ga", 0.5001, 0.9995, 0.0005], ["Ga", 0.6746, 0.3417, 0.9969], ["Ga", 0.8348, 0.6723, 0.0021], ["Ga", 0.8366, 0.167, 0.999], ["N", 0.1653, 0.666, 0.0132], ["N", 0.3359, 0.001, 0.0141], ["N", 0.1664, 0.1637, 0.0147], ["N", 0.3354, 0.4994, 0.0144], ["N", 0.5003, 0.8355, 0.0151], ["N", 0.5054, 0.3329, 0.0132], ["N", 0.6641, 0.6657, 0.0141], ["N", 0.835, 0.0014, 0.0144], ["N", 0.6686, 0.171, 0.0112], ["N", 0.8357, 0.5034, 0.0131], ["N", 0.0036, 0.8379, 0.0148], ["N", 0.0014, 0.3329, 0.0139], ["Ga", 0.166, 0.6663, 0.0553], ["Ga", 0.3338, 0.0001, 0.0557], ["Ga", 0.1664, 0.1657, 0.056], ["Ga", 0.334, 0.4998, 0.0558], ["Ga", 0.5, 0.8338, 0.0561], ["Ga", 0.5015, 0.3334, 0.0551], ["Ga", 0.6658, 0.6662, 0.0558], ["Ga", 0.8341, 0.0007, 0.0558], ["Ga", 0.6671, 0.1678, 0.0545], ["Ga", 0.8335, 0.4998, 0.0552], ["Ga", 0.001, 0.8346, 0.056], ["Ga", 0.0001, 0.3332, 0.0554], ["N", 0.0, 0.5, 0.0693], ["N", 0.1667, 0.8333, 0.0693], ["N", 0.0, 0.0, 0.0693], ["N", 0.1667, 0.3333, 0.0693], ["N", 0.3333, 0.6667, 0.0693], ["N", 0.3333, 0.1667, 0.0693], ["N", 0.5, 0.5, 0.0693], ["N", 0.6667, 0.8333, 0.0693], ["N", 0.5, 0.0, 0.0693], ["N", 0.6667, 0.3333, 0.0693], ["N", 0.8333, 0.6667, 0.0693], ["N", 0.8333, 0.1667, 0.0693], ["Ga", 0.0, 0.5, 0.1112], ["Ga", 0.1667, 0.8333, 0.1112], ["Ga", 0.0, 0.0, 0.1112], ["Ga", 0.1667, 0.3333, 0.1112], ["Ga", 0.3333, 0.6667, 0.1112], ["Ga", 0.3333, 0.1667, 0.1112], ["Ga", 0.5, 0.5, 0.1112], ["Ga", 0.6667, 0.8333, 0.1112], ["Ga", 0.5, 0.0, 0.1112], ["Ga", 0.6667, 0.3333, 0.1112], ["Ga", 0.8333, 0.6667, 0.1112], ["Ga", 0.8333, 0.1667, 0.1112], ["N", 0.1667, 0.6667, 0.1249], ["N", 0.3333, 1.0, 0.1249], ["N", 0.1667, 0.1667, 0.1249], ["N", 0.3333, 0.5, 0.1249], ["N", 0.5, 0.8333, 0.1249], ["N", 0.5, 0.3333, 0.1249], ["N", 0.6667, 0.6667, 0.1249], ["N", 0.8333, 1.0, 0.1249], ["N", 0.6667, 0.1667, 0.1249], ["N", 0.8333, 0.5, 0.1249], ["N", 0.0, 0.8333, 0.1249], ["N", 1.0, 0.3333, 0.1249], ["Ga", 0.1667, 0.6667, 0.1667], ["Ga", 0.3333, 1.0, 0.1667], ["Ga", 0.1667, 0.1667, 0.1667], ["Ga", 0.3333, 0.5, 0.1667], ["Ga", 0.5, 0.8333, 0.1667], ["Ga", 0.5, 0.3333, 0.1667], ["Ga", 0.6667, 0.6667, 0.1667], ["Ga", 0.8333, 1.0, 0.1667], ["Ga", 0.6667, 0.1667, 0.1667], ["Ga", 0.8333, 0.5, 0.1667], ["Ga", 0.0, 0.8333, 0.1667], ["Ga", 1.0, 0.3333, 0.1667], ["N", 0.0, 0.5, 0.1804], ["N", 0.1667, 0.8333, 0.1804], ["N", 0.0, 0.0, 0.1804], ["N", 0.1667, 0.3333, 0.1804], ["N", 0.3333, 0.6667, 0.1804], ["N", 0.3333, 0.1667, 0.1804], ["N", 0.5, 0.5, 0.1804], ["N", 0.6667, 0.8333, 0.1804], ["N", 0.5, 0.0, 0.1804], ["N", 0.6667, 0.3333, 0.1804], ["N", 0.8333, 0.6667, 0.1804], ["N", 0.8333, 0.1667, 0.1804], ["Ga", 0.0, 0.5, 0.2223], ["Ga", 0.1667, 0.8333, 0.2223], ["Ga", 0.0, 0.0, 0.2223], ["Ga", 0.1667, 0.3333, 0.2223], ["Ga", 0.3333, 0.6667, 0.2223], ["Ga", 0.3333, 0.1667, 0.2223], ["Ga", 0.5, 0.5, 0.2223], ["Ga", 0.6667, 0.8333, 0.2223], ["Ga", 0.5, 0.0, 0.2223], ["Ga", 0.6667, 0.3333, 0.2223], ["Ga", 0.8333, 0.6667, 0.2223], ["Ga", 0.8333, 0.1667, 0.2223], ["N", 0.1667, 0.6667, 0.236], ["N", 0.3333, 1.0, 0.236], ["N", 0.1667, 0.1667, 0.236], ["N", 0.3333, 0.5, 0.236], ["N", 0.5, 0.8333, 0.236], ["N", 0.5, 0.3333, 0.236], ["N", 0.6667, 0.6667, 0.236], ["N", 0.8333, 1.0, 0.236], ["N", 0.6667, 0.1667, 0.236], ["N", 0.8333, 0.5, 0.236], ["N", 0.0, 0.8333, 0.236], ["N", 1.0, 0.3333, 0.236], ["H", 0.3333, 1.0, 0.2579], ["H", 0.1667, 0.1667, 0.2579], ["H", 0.3333, 0.5, 0.2579], ["H", 0.5, 0.8333, 0.2579], ["H", 0.6667, 0.6667, 0.2579], ["H", 0.6667, 0.1667, 0.2579], ["H", 0.8333, 0.5, 0.2579], ["H", 0.0, 0.8333, 0.2579], ["H", 1.0, 0.3333, 0.2579], ["Ge", 0.7426, 0.2496, 0.7495], ["O", 0.9714, 0.9747, 0.6394], ["O", 0.275, 0.3108, 0.8089], ["O", 0.4796, 0.3173, 0.686], ["O", 0.889, 0.8331, 0.9082], ["Ge", 0.1035, 0.6859, 0.7763], ["Ta", 0.9898, 0.8123, 0.9368], ["O", 0.9848, 0.4601, 0.961], ["O", 0.7616, 0.3618, 0.8289], ["O", 0.4329, 0.8155, 0.6917], ["O", 0.335, 0.1623, 0.9614], ["O", 0.6866, 0.7323, 0.8697], ["Ta", 0.1889, 0.1958, 0.9351], ["O", 0.4788, 0.8572, 0.75], ["O", 0.8721, 0.6526, 0.6394], ["O", 0.7156, 0.711, 0.7501], ["Ta", 0.4359, 0.1619, 0.7098], ["O", 0.2584, 0.7372, 0.7958], ["O", 0.1419, 0.3175, 0.8592], ["O", 0.9861, 0.9324, 0.7365], ["O", 0.9481, 0.6657, 0.7913], ["O", 0.7282, 0.6004, 0.6903], ["O", 0.5278, 0.5207, 0.6397], ["O", 0.3561, 0.6705, 0.9631], ["O", 0.0687, 0.5149, 0.8444], ["Ta", 0.6215, 0.4652, 0.6639], ["O", 0.1352, 0.3028, 0.7561], ["O", 0.856, 0.7238, 0.9646], ["O", 0.1906, 0.3084, 0.964], ["O", 0.6789, 0.882, 0.6386], ["O", 0.1731, 0.8642, 0.6368], ["Ge", 0.5006, 0.8151, 0.9492], ["Ta", 0.8839, 0.431, 0.8591], ["Ta", 0.3293, 0.8314, 0.6617], ["O", 0.3699, 0.5539, 0.8337], ["Ge", 0.3725, 0.7618, 0.8906], ["O", 0.5499, 0.8636, 0.806], ["Ta", 0.773, 0.5683, 0.7693], ["O", 0.7718, 0.871, 0.6945], ["O", 0.2915, 0.1183, 0.7356], ["Ge", 0.8769, 0.4627, 0.9347], ["O", 0.1392, 0.7038, 0.6766], ["Ge", 0.1368, 0.2104, 0.7871], ["O", 0.4828, 0.1711, 0.9201], ["O", 0.8406, 0.5786, 0.8649], ["Ge", 0.8112, 0.8982, 0.8821], ["O", 0.8289, 0.1559, 0.9601], ["O", 0.1696, 0.8662, 0.9615], ["Ge", 0.4048, 0.7288, 0.7237], ["Ge", 0.0275, 0.75, 0.6593], ["Ge", 0.2199, 0.4999, 0.8532], ["O", 0.4652, 0.9595, 0.9598], ["Ge", 0.8775, 0.065, 0.9377], ["O", 0.348, 0.3196, 0.9148], ["Ta", 0.6033, 0.2105, 0.805], ["O", 0.2534, 0.5859, 0.8868], ["O", 0.9914, 0.4488, 0.6402], ["O", 0.1363, 0.0532, 0.7843], ["O", 0.4597, 0.9822, 0.6385], ["O", 0.1711, 0.0091, 0.9205], ["Ge", 0.5887, 0.945, 0.8391], ["O", 0.7103, 0.1477, 0.7796], ["Ta", 0.8521, 0.7734, 0.715], ["O", 0.5129, 0.4685, 0.9615], ["Ta", 0.0274, 0.3236, 0.6614], ["O", 0.87, 0.2466, 0.8609], ["Ta", 0.5267, 0.3645, 0.9321], ["O", 0.9881, 0.1708, 0.8081], ["O", 0.4414, 0.0395, 0.7888], ["O", 0.112, 0.4202, 0.696], ["O", 0.3251, 0.6933, 0.6381], ["O", 0.9779, 0.0175, 0.8667], ["Ta", 0.4635, 0.4606, 0.8131], ["O", 0.9448, 0.1536, 0.6844], ["O", 0.8894, 0.6397, 0.7353], ["O", 0.7523, 0.9777, 0.8514], ["O", 0.1667, 0.3237, 0.6396], ["O", 0.437, 0.8393, 0.8585], ["O", 0.8508, 0.3873, 0.9013], ["O", 0.2351, 0.6161, 0.7345], ["O", 0.5869, 0.4459, 0.7447], ["O", 0.8913, 0.3076, 0.7295], ["O", 0.6015, 0.1814, 0.725], ["Ta", 0.3355, 0.0029, 0.9343], ["O", 0.6631, 0.5733, 0.8], ["Ge", 0.1439, 0.9764, 0.7524], ["O", 0.4707, 0.6155, 0.718], ["O", 0.6745, 0.3618, 0.6409], ["Ta", 0.8386, 0.9878, 0.6616], ["O", 0.5901, 0.1039, 0.8379], ["O", 0.3108, 0.8624, 0.9087], ["O", 0.8594, 0.1636, 0.6387], ["O", 0.0378, 0.508, 0.7671], ["O", 0.7355, 0.3769, 0.7723], ["Ge", 0.5361, 0.5705, 0.7472], ["Ta", 0.9692, 0.1648, 0.8481], ["O", 0.5394, 0.4617, 0.851], ["O", 0.9901, 0.0096, 0.9588], ["O", 0.7039, 0.3823, 0.9547], ["Ge", 0.4246, 0.8738, 0.7844], ["O", 0.0307, 0.1797, 0.9172], ["O", 0.6404, 0.4968, 0.9063], ["O", 0.1754, 0.8374, 0.7537], ["O", 0.9707, 0.6437, 0.9247], ["O", 0.3582, 0.012, 0.6875], ["O", 0.5064, 0.7843, 0.9133], ["Ge", 0.6827, 0.5734, 0.8709], ["O", 0.9946, 0.8338, 0.6866], ["Ta", 0.089, 0.4248, 0.7368], ["O", 0.6629, 0.8594, 0.9632], ["O", 0.5002, 0.3009, 0.8059], ["O", 0.4345, 0.5415, 0.7776], ["O", 0.7648, 0.981, 0.9096]]}, "structure_after_r2scan": {"lattice_angstrom": [[9.567, 5.524, 0.0], [-9.567, 5.524, 0.0], [0.0, 0.0, 46.726]], "sites_fractional": [["Ga", 0.9963, 0.4944, 0.6021], ["Ga", 0.166, 0.8358, 0.5986], ["Ga", 0.9947, 0.9959, 0.6003], ["Ga", 0.1667, 0.3345, 0.6007], ["Ga", 0.3318, 0.67, 0.6005], ["Ga", 0.333, 0.1647, 0.5939], ["Ga", 0.5007, 0.5049, 0.6002], ["Ga", 0.6661, 0.8378, 0.6003], ["Ga", 0.4997, 0.998, 0.6015], ["Ga", 0.6685, 0.335, 0.6019], ["Ga", 0.8405, 0.6671, 0.6007], ["Ga", 0.834, 0.1659, 0.6], ["N", 0.1609, 0.6644, 0.587], ["N", 0.3348, 0.0002, 0.5853], ["N", 0.1651, 0.1652, 0.5874], ["N", 0.3331, 0.502, 0.5874], ["N", 0.4988, 0.8335, 0.586], ["N", 0.5, 0.335, 0.5872], ["N", 0.6714, 0.6698, 0.5879], ["N", 0.8339, 0.0012, 0.5854], ["N", 0.6655, 0.1674, 0.588], ["N", 0.8326, 0.497, 0.5866], ["N", 0.0, 0.835, 0.5856], ["N", 0.0012, 0.3322, 0.586], ["Ga", 0.1651, 0.6652, 0.5454], ["Ga", 0.3339, 0.9985, 0.5439], ["Ga", 0.1644, 0.1663, 0.5446], ["Ga", 0.3331, 0.5007, 0.5453], ["Ga", 0.5, 0.8334, 0.545], ["Ga", 0.5021, 0.3352, 0.5446], ["Ga", 0.6684, 0.6682, 0.5456], ["Ga", 0.8331, 0.0002, 0.5446], ["Ga", 0.6665, 0.1667, 0.5458], ["Ga", 0.834, 0.4996, 0.5453], ["Ga", 0.9995, 0.8334, 0.5446], ["Ga", 0.9998, 0.3335, 0.545], ["N", 0.0, 0.5, 0.5312], ["N", 0.1667, 0.8333, 0.5312], ["N", 0.0, 0.0, 0.5312], ["N", 0.1667, 0.3333, 0.5312], ["N", 0.3333, 0.6667, 0.5312], ["N", 0.3333, 0.1667, 0.5312], ["N", 0.5, 0.5, 0.5312], ["N", 0.6667, 0.8333, 0.5312], ["N", 0.5, 0.0, 0.5312], ["N", 0.6667, 0.3333, 0.5312], ["N", 0.8333, 0.6667, 0.5312], ["N", 0.8333, 0.1667, 0.5312], ["Ga", 0.0, 0.5, 0.4893], ["Ga", 0.1667, 0.8333, 0.4893], ["Ga", 0.0, 0.0, 0.4893], ["Ga", 0.1667, 0.3333, 0.4893], ["Ga", 0.3333, 0.6667, 0.4893], ["Ga", 0.3333, 0.1667, 0.4893], ["Ga", 0.5, 0.5, 0.4893], ["Ga", 0.6667, 0.8333, 0.4893], ["Ga", 0.5, 0.0, 0.4893], ["Ga", 0.6667, 0.3333, 0.4893], ["Ga", 0.8333, 0.6667, 0.4893], ["Ga", 0.8333, 0.1667, 0.4893], ["N", 0.1667, 0.6667, 0.4756], ["N", 0.3333, 1.0, 0.4756], ["N", 0.1667, 0.1667, 0.4756], ["N", 0.3333, 0.5, 0.4756], ["N", 0.5, 0.8333, 0.4756], ["N", 0.5, 0.3333, 0.4756], ["N", 0.6667, 0.6667, 0.4756], ["N", 0.8333, 1.0, 0.4756], ["N", 0.6667, 0.1667, 0.4756], ["N", 0.8333, 0.5, 0.4756], ["N", 0.0, 0.8333, 0.4756], ["N", 1.0, 0.3333, 0.4756], ["Ga", 0.1667, 0.6667, 0.4337], ["Ga", 0.3333, 1.0, 0.4337], ["Ga", 0.1667, 0.1667, 0.4337], ["Ga", 0.3333, 0.5, 0.4337], ["Ga", 0.5, 0.8333, 0.4337], ["Ga", 0.5, 0.3333, 0.4337], ["Ga", 0.6667, 0.6667, 0.4337], ["Ga", 0.8333, 1.0, 0.4337], ["Ga", 0.6667, 0.1667, 0.4337], ["Ga", 0.8333, 0.5, 0.4337], ["Ga", 0.0, 0.8333, 0.4337], ["Ga", 1.0, 0.3333, 0.4337], ["N", 0.0, 0.5, 0.42], ["N", 0.1667, 0.8333, 0.42], ["N", 0.0, 0.0, 0.42], ["N", 0.1667, 0.3333, 0.42], ["N", 0.3333, 0.6667, 0.42], ["N", 0.3333, 0.1667, 0.42], ["N", 0.5, 0.5, 0.42], ["N", 0.6667, 0.8333, 0.42], ["N", 0.5, 0.0, 0.42], ["N", 0.6667, 0.3333, 0.42], ["N", 0.8333, 0.6667, 0.42], ["N", 0.8333, 0.1667, 0.42], ["Ga", 0.0, 0.5, 0.3781], ["Ga", 0.1667, 0.8333, 0.3781], ["Ga", 0.0, 0.0, 0.3781], ["Ga", 0.1667, 0.3333, 0.3781], ["Ga", 0.3333, 0.6667, 0.3781], ["Ga", 0.3333, 0.1667, 0.3781], ["Ga", 0.5, 0.5, 0.3781], ["Ga", 0.6667, 0.8333, 0.3781], ["Ga", 0.5, 0.0, 0.3781], ["Ga", 0.6667, 0.3333, 0.3781], ["Ga", 0.8333, 0.6667, 0.3781], ["Ga", 0.8333, 0.1667, 0.3781], ["N", 0.1667, 0.6667, 0.3644], ["N", 0.3333, 1.0, 0.3644], ["N", 0.1667, 0.1667, 0.3644], ["N", 0.3333, 0.5, 0.3644], ["N", 0.5, 0.8333, 0.3644], ["N", 0.5, 0.3333, 0.3644], ["N", 0.6667, 0.6667, 0.3644], ["N", 0.8333, 1.0, 0.3644], ["N", 0.6667, 0.1667, 0.3644], ["N", 0.8333, 0.5, 0.3644], ["N", 0.0, 0.8333, 0.3644], ["N", 1.0, 0.3333, 0.3644], ["H", 0.3333, 1.0, 0.3426], ["H", 0.1667, 0.1667, 0.3426], ["H", 0.3333, 0.5, 0.3426], ["H", 0.5, 0.8333, 0.3426], ["H", 0.6667, 0.6667, 0.3426], ["H", 0.6667, 0.1667, 0.3426], ["H", 0.8333, 0.5, 0.3426], ["H", 0.0, 0.8333, 0.3426], ["H", 1.0, 0.3333, 0.3426], ["Ga", 0.9988, 0.4968, 0.9992], ["Ga", 0.1665, 0.8345, 0.0008], ["Ga", 0.9979, 0.9998, 0.0004], ["Ga", 0.1674, 0.3317, 0.0014], ["Ga", 0.3328, 0.6643, 0.0015], ["Ga", 0.3331, 0.1669, 0.0012], ["Ga", 0.4983, 0.4972, 0.9998], ["Ga", 0.667, 0.8342, 0.0018], ["Ga", 0.4989, 0.9982, 0.0005], ["Ga", 0.6728, 0.3408, 0.9973], ["Ga", 0.8337, 0.6715, 0.0021], ["Ga", 0.8351, 0.1664, 0.9991], ["N", 0.1645, 0.6654, 0.0131], ["N", 0.3348, 0.0003, 0.014], ["N", 0.1656, 0.163, 0.0146], ["N", 0.334, 0.4979, 0.0144], ["N", 0.4997, 0.8346, 0.015], ["N", 0.504, 0.3322, 0.0134], ["N", 0.6631, 0.6651, 0.014], ["N", 0.834, 0.0008, 0.0144], ["N", 0.6673, 0.1699, 0.0114], ["N", 0.8346, 0.5028, 0.0133], ["N", 0.0025, 0.8373, 0.0149], ["N", 0.0003, 0.3321, 0.0139], ["Ga", 0.1659, 0.6662, 0.0552], ["Ga", 0.3336, 0.0001, 0.0557], ["Ga", 0.1662, 0.1658, 0.0559], ["Ga", 0.3337, 0.4996, 0.0558], ["Ga", 0.5, 0.8338, 0.0561], ["Ga", 0.5013, 0.3333, 0.0552], ["Ga", 0.6656, 0.6662, 0.0557], ["Ga", 0.8339, 0.0006, 0.0557], ["Ga", 0.6668, 0.1677, 0.0545], ["Ga", 0.8333, 0.4998, 0.0552], ["Ga", 0.0007, 0.8346, 0.0561], ["Ga", 0.0, 0.3331, 0.0554], ["N", 0.0, 0.5, 0.0693], ["N", 0.1667, 0.8333, 0.0693], ["N", 0.0, 0.0, 0.0693], ["N", 0.1667, 0.3333, 0.0693], ["N", 0.3333, 0.6667, 0.0693], ["N", 0.3333, 0.1667, 0.0693], ["N", 0.5, 0.5, 0.0693], ["N", 0.6667, 0.8333, 0.0693], ["N", 0.5, 0.0, 0.0693], ["N", 0.6667, 0.3333, 0.0693], ["N", 0.8333, 0.6667, 0.0693], ["N", 0.8333, 0.1667, 0.0693], ["Ga", 0.0, 0.5, 0.1112], ["Ga", 0.1667, 0.8333, 0.1112], ["Ga", 0.0, 0.0, 0.1112], ["Ga", 0.1667, 0.3333, 0.1112], ["Ga", 0.3333, 0.6667, 0.1112], ["Ga", 0.3333, 0.1667, 0.1112], ["Ga", 0.5, 0.5, 0.1112], ["Ga", 0.6667, 0.8333, 0.1112], ["Ga", 0.5, 0.0, 0.1112], ["Ga", 0.6667, 0.3333, 0.1112], ["Ga", 0.8333, 0.6667, 0.1112], ["Ga", 0.8333, 0.1667, 0.1112], ["N", 0.1667, 0.6667, 0.1249], ["N", 0.3333, 1.0, 0.1249], ["N", 0.1667, 0.1667, 0.1249], ["N", 0.3333, 0.5, 0.1249], ["N", 0.5, 0.8333, 0.1249], ["N", 0.5, 0.3333, 0.1249], ["N", 0.6667, 0.6667, 0.1249], ["N", 0.8333, 1.0, 0.1249], ["N", 0.6667, 0.1667, 0.1249], ["N", 0.8333, 0.5, 0.1249], ["N", 0.0, 0.8333, 0.1249], ["N", 1.0, 0.3333, 0.1249], ["Ga", 0.1667, 0.6667, 0.1667], ["Ga", 0.3333, 1.0, 0.1667], ["Ga", 0.1667, 0.1667, 0.1667], ["Ga", 0.3333, 0.5, 0.1667], ["Ga", 0.5, 0.8333, 0.1667], ["Ga", 0.5, 0.3333, 0.1667], ["Ga", 0.6667, 0.6667, 0.1667], ["Ga", 0.8333, 1.0, 0.1667], ["Ga", 0.6667, 0.1667, 0.1667], ["Ga", 0.8333, 0.5, 0.1667], ["Ga", 0.0, 0.8333, 0.1667], ["Ga", 1.0, 0.3333, 0.1667], ["N", 0.0, 0.5, 0.1804], ["N", 0.1667, 0.8333, 0.1804], ["N", 0.0, 0.0, 0.1804], ["N", 0.1667, 0.3333, 0.1804], ["N", 0.3333, 0.6667, 0.1804], ["N", 0.3333, 0.1667, 0.1804], ["N", 0.5, 0.5, 0.1804], ["N", 0.6667, 0.8333, 0.1804], ["N", 0.5, 0.0, 0.1804], ["N", 0.6667, 0.3333, 0.1804], ["N", 0.8333, 0.6667, 0.1804], ["N", 0.8333, 0.1667, 0.1804], ["Ga", 0.0, 0.5, 0.2223], ["Ga", 0.1667, 0.8333, 0.2223], ["Ga", 0.0, 0.0, 0.2223], ["Ga", 0.1667, 0.3333, 0.2223], ["Ga", 0.3333, 0.6667, 0.2223], ["Ga", 0.3333, 0.1667, 0.2223], ["Ga", 0.5, 0.5, 0.2223], ["Ga", 0.6667, 0.8333, 0.2223], ["Ga", 0.5, 0.0, 0.2223], ["Ga", 0.6667, 0.3333, 0.2223], ["Ga", 0.8333, 0.6667, 0.2223], ["Ga", 0.8333, 0.1667, 0.2223], ["N", 0.1667, 0.6667, 0.236], ["N", 0.3333, 1.0, 0.236], ["N", 0.1667, 0.1667, 0.236], ["N", 0.3333, 0.5, 0.236], ["N", 0.5, 0.8333, 0.236], ["N", 0.5, 0.3333, 0.236], ["N", 0.6667, 0.6667, 0.236], ["N", 0.8333, 1.0, 0.236], ["N", 0.6667, 0.1667, 0.236], ["N", 0.8333, 0.5, 0.236], ["N", 0.0, 0.8333, 0.236], ["N", 1.0, 0.3333, 0.236], ["H", 0.3333, 1.0, 0.2579], ["H", 0.1667, 0.1667, 0.2579], ["H", 0.3333, 0.5, 0.2579], ["H", 0.5, 0.8333, 0.2579], ["H", 0.6667, 0.6667, 0.2579], ["H", 0.6667, 0.1667, 0.2579], ["H", 0.8333, 0.5, 0.2579], ["H", 0.0, 0.8333, 0.2579], ["H", 1.0, 0.3333, 0.2579], ["Ge", 0.7246, 0.246, 0.7509], ["O", 0.9648, 0.9709, 0.6393], ["O", 0.2561, 0.3009, 0.8093], ["O", 0.4547, 0.3054, 0.6861], ["O", 0.883, 0.832, 0.9086], ["Ge", 0.0848, 0.6864, 0.7762], ["Ta", 0.9851, 0.8092, 0.9366], ["O", 0.9789, 0.4591, 0.9611], ["O", 0.7436, 0.3516, 0.8302], ["O", 0.4291, 0.8141, 0.6925], ["O", 0.3318, 0.1614, 0.9614], ["O", 0.6729, 0.7246, 0.8712], ["Ta", 0.1811, 0.1918, 0.9348], ["O", 0.4619, 0.8496, 0.7508], ["O", 0.8815, 0.6538, 0.6384], ["O", 0.693, 0.6986, 0.7493], ["Ta", 0.4166, 0.1572, 0.7117], ["O", 0.2382, 0.7359, 0.796], ["O", 0.1257, 0.3075, 0.8607], ["O", 0.9601, 0.9236, 0.7361], ["O", 0.9289, 0.6664, 0.791], ["O", 0.7129, 0.592, 0.6889], ["O", 0.5113, 0.5129, 0.6395], ["O", 0.3565, 0.6678, 0.9632], ["O", 0.0525, 0.5049, 0.8457], ["Ta", 0.5975, 0.4524, 0.6645], ["O", 0.1148, 0.3006, 0.7569], ["O", 0.8527, 0.7211, 0.9646], ["O", 0.1834, 0.3059, 0.9636], ["O", 0.6735, 0.8823, 0.6378], ["O", 0.1738, 0.8704, 0.6374], ["Ge", 0.4988, 0.8134, 0.9491], ["Ta", 0.8674, 0.4214, 0.8601], ["Ta", 0.3294, 0.8361, 0.6624], ["O", 0.3497, 0.5446, 0.8342], ["Ge", 0.3596, 0.7515, 0.8916], ["O", 0.5316, 0.8576, 0.8066], ["Ta", 0.7541, 0.5633, 0.7696], ["O", 0.7557, 0.8617, 0.6933], ["O", 0.2648, 0.114, 0.7356], ["Ge", 0.868, 0.4595, 0.9353], ["O", 0.1396, 0.7084, 0.6771], ["Ge", 0.1152, 0.2074, 0.7877], ["O", 0.4784, 0.166, 0.9202], ["O", 0.8271, 0.5726, 0.8651], ["Ge", 0.7985, 0.8914, 0.8825], ["O", 0.827, 0.1554, 0.9602], ["O", 0.1649, 0.8643, 0.9617], ["Ge", 0.388, 0.7226, 0.7243], ["Ge", 0.0275, 0.7539, 0.6598], ["Ge", 0.2028, 0.4891, 0.8547], ["O", 0.4619, 0.9565, 0.9599], ["Ge", 0.871, 0.0597, 0.9381], ["O", 0.3408, 0.3136, 0.9145], ["Ta", 0.5837, 0.2013, 0.8064], ["O", 0.2394, 0.5755, 0.8884], ["O", 0.985, 0.4453, 0.6401], ["O", 0.1041, 0.0457, 0.7841], ["O", 0.4592, 0.9877, 0.6391], ["O", 0.1674, 0.0067, 0.9205], ["Ge", 0.5698, 0.936, 0.8401], ["O", 0.6943, 0.1444, 0.7811], ["Ta", 0.8321, 0.7625, 0.7145], ["O", 0.5052, 0.4658, 0.9615], ["Ta", 0.0195, 0.3204, 0.6617], ["O", 0.8512, 0.2368, 0.8626], ["Ta", 0.5173, 0.3581, 0.9325], ["O", 0.9696, 0.173, 0.8093], ["O", 0.4243, 0.0345, 0.7887], ["O", 0.0952, 0.417, 0.6966], ["O", 0.3237, 0.6986, 0.6383], ["O", 0.9617, 0.0063, 0.8656], ["Ta", 0.4448, 0.4523, 0.8137], ["O", 0.9382, 0.1483, 0.6844], ["O", 0.8684, 0.6292, 0.7351], ["O", 0.7331, 0.969, 0.8526], ["O", 0.1606, 0.3224, 0.6401], ["O", 0.4171, 0.8249, 0.8588], ["O", 0.8351, 0.3806, 0.9023], ["O", 0.2159, 0.6161, 0.7343], ["O", 0.5625, 0.4321, 0.7442], ["O", 0.8719, 0.3045, 0.7303], ["O", 0.5826, 0.1776, 0.7269], ["Ta", 0.3313, 0.9991, 0.9345], ["O", 0.6423, 0.5669, 0.8], ["Ge", 0.1183, 0.9725, 0.7523], ["O", 0.4468, 0.6034, 0.7184], ["O", 0.6616, 0.3616, 0.6408], ["Ta", 0.8316, 0.9837, 0.6615], ["O", 0.5664, 0.0926, 0.8393], ["O", 0.3009, 0.8548, 0.9096], ["O", 0.8521, 0.1614, 0.639], ["O", 0.018, 0.5087, 0.767], ["O", 0.7156, 0.3727, 0.7732], ["Ge", 0.5128, 0.557, 0.7474], ["Ta", 0.9515, 0.1571, 0.8492], ["O", 0.524, 0.4572, 0.8516], ["O", 0.9866, 0.0071, 0.9589], ["O", 0.6964, 0.3787, 0.9555], ["Ge", 0.4067, 0.8683, 0.785], ["O", 0.0227, 0.1733, 0.9168], ["O", 0.6297, 0.4894, 0.9065], ["O", 0.1542, 0.8361, 0.7535], ["O", 0.9641, 0.6397, 0.9244], ["O", 0.3488, 0.0081, 0.689], ["O", 0.4994, 0.7805, 0.9131], ["Ge", 0.6691, 0.566, 0.8712], ["O", 0.9801, 0.8263, 0.687], ["Ta", 0.07, 0.4233, 0.7374], ["O", 0.6621, 0.8589, 0.9629], ["O", 0.4829, 0.2945, 0.8069], ["O", 0.4128, 0.5299, 0.7779], ["O", 0.7571, 0.9777, 0.91]]}, "definitions": "The barrier for holes is the channel's valence edge less the insulator's, and that for electrons is the insulator's conduction edge less the channel's. By our own rule, the glass's valence edge passes over one filled level for every 20 anions, which in oxides usually puts it 0.2 to 0.7 eV under the highest, and with nitrogen can put it further. Its conduction edge passes over up to as many empty levels that are spread over fewer than ten atoms.", "run_times": ["r²SCAN and HSE06 on the channel's crystal (4 atoms): 11 s on 16 vCPUs (Intel Xeon).", "melt, quench and vibrations of the glass with PET-MAD, 6 runs (104 atoms): 2,083 to 2,254 s each on 4 vCPUs (AMD EPYC).", "r²SCAN relaxation of the glass in the DFT code, 6 runs (104 atoms): 156 to 1,776 s each on 16 vCPUs (AMD EPYC, Intel Xeon).", "levels of the glass in the DFT code, once with HSE06 and twice with dielectric-dependent PBE0, 6 runs (104 atoms): 282 to 1,200 s each on 16 vCPUs (AMD EPYC, Intel Xeon).", "melt and quench of the insulator on the channel with PET-MAD, 10 runs (281 atoms): 874 to 1,726 s each on 16 vCPUs (AMD EPYC, Intel Xeon).", "r²SCAN relaxation of the stack in the DFT code, 10 runs (371 atoms): 359 to 743 s each on 16 vCPUs (AMD EPYC, Intel Xeon)."]}